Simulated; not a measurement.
{"formula": "Ti6Mn5Pt", "space_group": "Immm", "property": "surface energy and work function", "of": {"face": "(1 0 0)", "termination": "Ti6Mn5Pt, with Ti6Mn5Pt at 2.15 Å beneath it as cut"}, "method": {"name": "r²SCAN on a slab", "program": "dft", "known_error": "In our r²SCAN tests on four faces of Fe and Ni, work functions were 0.25 to 1.0 eV too low, and Fe's mean surface energy matched measurement; other magnets' are untested."}, "notes": ["The slab was started in the crystal's magnetic order, and no other was tried at the face.", "The surface stress is rough: in our test on one face of a metal, it went from 0.8 to 1.9 N/m with the mesh and the thickness.", "The moments are sizes, for each element's outermost atoms, however deep those lie. Each is within a sphere whose radius is about 0.4 of its atom's shortest bond, so a change in that bond at the face changes the value by that alone.", "The cut breaks 26.1 Ti–Mn (2.59 to 2.65 Å), 15.6 Ti–Ti (2.94 to 3.06 Å), 10.4 Mn–Mn (3.01 Å), 5.2 Mn–Pt (3.02 Å) and 5.2 Ti–Pt (2.67 Å) bonds per nm², for the two new faces together.", "The slab is bare and stoichiometric. A learned potential (PET-OMat) chose its cut and starting positions, from which r²SCAN relaxed it. A reconstruction may have been missed, and no other thickness was tried.", "The values leave out spin–orbit coupling.", "The remaining notes are on the crystal's structure and ground state.", "r²SCAN can give a metal moments that are too large, or that the real one lacks, and can choose the wrong order."], "caution": "The crystal's structure or ground state is in some doubt; see the notes after the results.", "structure": {"cell": {"a": 4.298, "b": 6.046, "c": 12.695}, "sites": [["Ti", "4g", 0, 0.2391, 0], ["Ti", "8l", 0, 0.2561, 0.3289], ["Mn", "2b", 0, 0.5, 0.5], ["Mn", "4i", 0, 0, 0.1663], ["Mn", "4j", 0.5, 0, 0.3326], ["Pt", "2c", 0.5, 0.5, 0]], "relaxed_in": "r²SCAN", "starting_structure": "a guess, made by putting other elements into another crystal's structure, and relaxing or resizing it with learned potentials", "slab": {"atoms": 60, "thickness_A": 10.7, "surface_cell": {"a": 6.05, "b": 12.7, "gamma": 90.0}}}, "values": {"surface_energy_J_per_m2": 1.99, "work_function_eV": 4.36, "tensile_surface_stress_averaged_over_directions_N_per_m": -1.4, "outer_atoms_move_out_from_slab_middle_A": {"Pt": -0.07, "Mn": -0.05, "Ti": 0.22}, "moment_within_spheres_of_topmost_atoms_μB": {"Mn": 3.26, "Ti": 1.02}, "their_moment_within_spheres_in_the_crystal_μB": {"Mn": 1.48, "Ti": 0.6}}, "ground_state": {"method": "r²SCAN", "program": "dft", "energy_above_hull_meV_per_atom": 11, "magnetic_order": "ferrimagnetic", "kind_of_order_is_decided_in_this_method": false}, "notes_on_the_results": {"notes": ["The remaining notes are on the crystal's structure and ground state.", "The magnetic order is undecided, since the lowest states are too close to rank with confidence."]}, "run_times": {"this_property": ["The learned potential PET-OMat, first guess at the structure, which DFT may not use (12 atoms): 9 s on 4 vCPUs (AMD EPYC).", "The learned potential PET-OMat, screening and relaxations of candidate slabs, 3 runs (at most 96 atoms): from 21 s (1 face) to 2.9 min (14 faces) on 16 vCPUs, summing to 3.9 min.", "r²SCAN relaxation in a fixed cell, 4 runs (spin-polarised, cell with vacuum): from 3.1 min (24 atoms, 54 k-points, 7 steps) to 11 min (48 atoms, 25 k-points, 8 steps) on 16 vCPUs (Intel Xeon), summing to 23 min.", "r²SCAN single point, 8 runs (spin-polarised): from 1.9 min (24 atoms, 104 k-points, cell with vacuum) to 8.0 min (48 atoms, 56 k-points, cell with vacuum) on 16 vCPUs, summing to 33 min.", "Together these used 16 vCPU-hours.", "These runs were for 4 cuts of its faces together."]}}